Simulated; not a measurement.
{"formula": "PdPtZnAl", "space_group": "F-43m", "property": "Bader charges", "method": {"name": "r²SCAN, with Bader's analysis of the density", "program": "our DFT code", "known_error": "In our tests on over 100 crystals, our DFT code's and VASP's mean charges of an element differed by 0.01 e in the median, and by about 0.3 e at most, in perchlorates, where our DFT code's match a calculation with all the electrons."}, "notes": ["A Bader charge is not an oxidation state: in a salt it's usually smaller, and in an alloy it also counts how the atoms share the space.", "Our own script averages the atoms' charges, and gives any maximum of the density on a bond between two like atoms of a non-metal or metalloid to those atoms.", "Electrons between the atoms, as in an electride, count as an atom's unless the density has a maximum there.", "The values leave out spin–orbit coupling."], "structure": {"cell": {"a": 6.093}, "sites": [["Pd", "4a", 0, 0, 0], ["Pt", "4b", 0.5, 0.5, 0.5], ["Zn", "4c", 0.25, 0.25, 0.25], ["Al", "4d", 0.75, 0.75, 0.75]], "relaxed_in": "r²SCAN", "starting_structure": "a calculated one from the Alexandria database"}, "values": {"mean_charges_e": {"Pd": -0.86, "Pt": -1.74, "Zn": 0.58, "Al": 2.02}, "mean_basin_volumes_Å3": {"Pd": 17.9, "Pt": 22.5, "Zn": 10.4, "Al": 5.7}}, "ground_state": {"method": "r²SCAN", "program": "our DFT code", "energy_above_hull_meV_per_atom": 43, "magnetic_order": "none"}, "run_times": {"this_property": ["Our DFT code, r²SCAN single point with Bader charges (4 atoms, 16×16×16 k-mesh): 12 s on 4 vCPUs (AMD EPYC)."]}}